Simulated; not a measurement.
{"formula": "LaMgGa", "space_group": "Pnma", "property": "Bader charges", "method": {"name": "r²SCAN, with Bader's analysis of the density", "program": "our DFT code", "known_error": "In our tests on over 100 crystals, our DFT code's and VASP's mean charges of an element differed by 0.01 e in the median, and by about 0.3 e at most, in perchlorates, where our DFT code's match a calculation with all the electrons."}, "notes": ["A Bader charge is not an oxidation state: in a salt it's usually smaller, and in an alloy it also counts how the atoms share the space.", "Our own script averages the atoms' charges, and gives any maximum of the density on a bond between two like atoms of a non-metal or metalloid to those atoms.", "Electrons between the atoms, as in an electride, count as an atom's unless the density has a maximum there."], "structure": {"cell": {"a": 6.504, "b": 5.177, "c": 9.105}, "sites": [["La", "4c", 0.2334, 0.25, 0.0821], ["Mg", "4c", 0.0042, 0.25, 0.7334], ["Ga", "4c", 0.2255, 0.25, 0.4137]], "relaxed_in": "r²SCAN", "starting_structure": "a calculated one from the Open Quantum Materials Database"}, "values": {"mean_charges_e": {"La": 1.12, "Mg": 0.93, "Ga": -2.05}, "mean_basin_volumes_Å3": {"La": 25.5, "Mg": 13.6, "Ga": 37.5}}, "ground_state": {"method": "r²SCAN", "program": "our DFT code", "energy_above_hull_meV_per_atom": 62, "magnetic_order": "none"}, "notes_on_the_results": {"notes": ["The remaining notes are on the crystal's structure and ground state.", "The crystal lies 62 meV per atom above another structure of this formula, a measured one (COD 7222781) in space group P-62m."]}, "run_times": {"this_property": ["Our DFT code, r²SCAN single point with Bader charges (12 atoms, 280 k-points): 2.0 min on 4 vCPUs (Intel Xeon)."]}}